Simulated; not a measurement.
{"material": "amorphous Hf₀.₉B₀.₁O₁.₉₅ on GaN", "family": "amorphous insulators on GaN and silicon carbide", "design": {"channel": "GaN", "host": "Hf", "guest": "B", "share": 0.1, "nitrogen": 0}, "what": "one cell of amorphous Hf₀.₉B₀.₁O₁.₉₅", "formula": "Hf31B4O68", "method": "Quenched from the melt with the learned potential PET-MAD, which also gave the vibrations, and relaxed with its cell in r²SCAN (our DFT code). The gap with vibrations is from one snapshot, so its difference from the gap at rest is noisy. A gap is at Γ. It passes over one filled level for every 20 anions, and up to as many empty ones that are spread over fewer than ten atoms. The optical permittivity is from r²SCAN in VASP.", "check_against_measurements": {"summary": "Barriers for holes were compared with 18 photoemission values from three groups, mostly of simple oxides on GaN. A change of insulator within one group's values was 0.63 eV off, against 1.03 eV for predicting no change, but among the metal oxides alone it was hardly better than predicting no change. Barriers for electrons failed the same check (1.6 eV off, no better than no change), and oxynitrides, the interface's own dipole and the other properties are unchecked.", "properties": {"barrier for holes": {"bar": "missed, with an error in a change of 0.63 eV, where 0.5 was allowed and predicting no change gives 1.03", "least_change_taken_as_resolved": "0.65 eV"}}, "failed": {"barrier for electrons": "an error in a change of 1.63 eV, against a bar of 0.50 and 1.60 for predicting no change"}}, "known_limit": "Against 12 measured cases on GaN and SiC, ten of this method's conduction edges were within about 0.8 eV, as often high as low. MgO's was about 3 eV too low, and that of an oxide of Al and Ti 1.5 eV too high. So a change in the barrier for electrons between insulators was no better than predicting none.", "caveats": ["By our own rule, a cell is partly crystallised if its cations' strongest Bragg peak is over half a perfect crystal's. Glassy ones have 0.15 to 0.4 of it, and some lie between.", "The hybrid's gaps of these glasses can miss those of real films by about 2 eV either way. Silica's is 9.9 eV against a measured 8.9 (Afanas'ev and Stesmans, 2000), and MgO's barriers on GaN are 2.3 eV for holes and 0.1 for electrons, against a measured 1.2 and 2.8 (Supardan and colleagues, 2019)."], "quench_ps": 13.8, "partly_crystallised": true, "density_g_cm3": 8.437, "optical_permittivity_zz": 3.911, "gap_ev": {"r2scan": 4.565, "hse06": 5.652, "dielectric_dependent_pbe0": 6.461, "dielectric_dependent_pbe0_with_vibrations": 6.173}, "cations": {"B": {"anions_around": 3.25, "median_bond_angstrom": 1.378}, "Hf": {"anions_around": 6.355, "median_bond_angstrom": 2.105}}, "largest_force_left_ev_angstrom": 0.047, "structure_from_learned_potential": {"lattice_angstrom": [[10.974, 0.0, 0.0], [0.0, 10.974, 0.0], [0.0, 0.0, 10.974]], "sites_fractional": [["O", 0.4583, 0.6559, 0.0544], ["Hf", 0.6968, 0.3894, 0.2357], ["Hf", 0.5553, 0.8719, 0.5872], ["O", 0.9932, 0.9928, 0.7928], ["Hf", 0.818, 0.0021, 0.737], ["O", 0.3798, 0.9121, 0.8877], ["O", 0.1149, 0.824, 0.5731], ["Hf", 0.6234, 0.7246, 0.1362], ["O", 0.5766, 0.046, 0.9892], ["O", 0.3566, 0.5164, 0.4545], ["Hf", 0.9112, 0.5975, 0.1621], ["O", 0.0636, 0.2336, 0.9618], ["O", 0.5938, 0.7928, 0.9605], ["O", 0.5908, 0.3428, 0.0859], ["Hf", 0.1219, 0.1379, 0.7845], ["Hf", 0.4979, 0.1931, 0.0681], ["O", 0.4124, 0.9901, 0.6383], ["O", 0.5969, 0.5444, 0.1965], ["Hf", 0.008, 0.8952, 0.9609], ["O", 0.2478, 0.7146, 0.9912], ["O", 0.7136, 0.8942, 0.1692], ["Hf", 0.75, 0.0239, 0.0432], ["O", 0.7443, 0.581, 0.7914], ["O", 0.8249, 0.4379, 0.1009], ["O", 0.8274, 0.8173, 0.7033], ["O", 0.8495, 0.0327, 0.5659], ["O", 0.3041, 0.5388, 0.1889], ["O", 0.2252, 0.4357, 0.9198], ["O", 0.9882, 0.7887, 0.1226], ["O", 0.6862, 0.7786, 0.4907], ["Hf", 0.9912, 0.7276, 0.6575], ["Hf", 0.3593, 0.3462, 0.8106], ["Hf", 0.4528, 0.4707, 0.0837], ["O", 0.6988, 0.1452, 0.1857], ["O", 0.6276, 0.9694, 0.7318], ["O", 0.787, 0.6541, 0.0163], ["O", 0.8202, 0.8955, 0.9256], ["Hf", 0.7203, 0.7457, 0.841], ["O", 0.4197, 0.0919, 0.2031], ["Hf", 0.4148, 0.6161, 0.6182], ["O", 0.3928, 0.7859, 0.5365], ["O", 0.1002, 0.4502, 0.4825], ["O", 0.8454, 0.0517, 0.3211], ["O", 0.8915, 0.6148, 0.5556], ["O", 0.7543, 0.2237, 0.6878], ["Hf", 0.2048, 0.5359, 0.3483], ["B", 0.8665, 0.2627, 0.6443], ["O", 0.042, 0.1911, 0.4069], ["O", 0.7633, 0.7022, 0.2826], ["Hf", 0.3293, 0.7337, 0.1704], ["Hf", 0.0738, 0.8057, 0.285], ["O", 0.1406, 0.0589, 0.6083], ["Hf", 0.1552, 0.3554, 0.0722], ["Hf", 0.1437, 0.5998, 0.8862], ["O", 0.4864, 0.2238, 0.883], ["Hf", 0.2623, 0.9349, 0.5398], ["O", 0.3151, 0.6438, 0.773], ["O", 0.5775, 0.5717, 0.5479], ["Hf", 0.0487, 0.4169, 0.6618], ["Hf", 0.5071, 0.3982, 0.4838], ["O", 0.3331, 0.0613, 0.4133], ["O", 0.934, 0.8595, 0.3945], ["O", 0.7291, 0.3381, 0.8722], ["O", 0.968, 0.2312, 0.7093], ["Hf", 0.8236, 0.4812, 0.917], ["Hf", 0.0002, 0.0339, 0.4724], ["O", 0.3413, 0.3079, 0.0818], ["O", 0.0235, 0.744, 0.8504], ["B", 0.7945, 0.1502, 0.2697], ["O", 0.3023, 0.146, 0.8], ["Hf", 0.4992, 0.1294, 0.3874], ["Hf", 0.978, 0.3551, 0.3787], ["O", 0.0489, 0.5315, 0.0478], ["B", 0.065, 0.1204, 0.0356], ["Hf", 0.7546, 0.8848, 0.3517], ["Hf", 0.4186, 0.7399, 0.8907], ["O", 0.1326, 0.1598, 0.1478], ["O", 0.2395, 0.7204, 0.3334], ["O", 0.6068, 0.9872, 0.4312], ["O", 0.1116, 0.3935, 0.2516], ["Hf", 0.4628, 0.0483, 0.8126], ["O", 0.8305, 0.2642, 0.2987], ["O", 0.9768, 0.4659, 0.827], ["Hf", 0.7463, 0.5996, 0.4529], ["O", 0.4857, 0.7965, 0.2319], ["O", 0.7738, 0.1274, 0.8769], ["O", 0.1844, 0.3186, 0.719], ["O", 0.0405, 0.6281, 0.2971], ["B", 0.7489, 0.2336, 0.8177], ["O", 0.9452, 0.0578, 0.0599], ["O", 0.6762, 0.4267, 0.4199], ["O", 0.8891, 0.3478, 0.5561], ["O", 0.5202, 0.3008, 0.3118], ["O", 0.5386, 0.7379, 0.7301], ["O", 0.5031, 0.226, 0.5362], ["O", 0.2191, 0.8894, 0.1694], ["Hf", 0.2462, 0.0511, 0.2419], ["O", 0.422, 0.4278, 0.6619], ["O", 0.146, 0.9582, 0.3759], ["O", 0.1357, 0.0317, 0.9627], ["O", 0.8554, 0.494, 0.316], ["O", 0.1095, 0.5889, 0.6929], ["O", 0.4583, 0.471, 0.9083]]}, "structure_after_r2scan": {"lattice_angstrom": [[10.632, 0.095, -0.083], [0.095, 11.226, 0.146], [-0.083, 0.146, 10.993]], "sites_fractional": [["O", 0.4439, 0.6554, 0.0399], ["Hf", 0.6894, 0.3993, 0.2441], ["Hf", 0.5585, 0.8708, 0.5912], ["O", 0.0107, 0.9835, 0.7973], ["Hf", 0.8287, 0.9939, 0.7421], ["O", 0.3753, 0.9227, 0.8687], ["O", 0.11, 0.8317, 0.5733], ["Hf", 0.6181, 0.7207, 0.1303], ["O", 0.5778, 0.0395, 0.9842], ["O", 0.3549, 0.52, 0.455], ["Hf", 0.908, 0.5984, 0.1693], ["O", 0.0638, 0.2306, 0.959], ["O", 0.5935, 0.7944, 0.9561], ["O", 0.5864, 0.3413, 0.0999], ["Hf", 0.1258, 0.1391, 0.7825], ["Hf", 0.5102, 0.1871, 0.0721], ["O", 0.4194, 0.9965, 0.6295], ["O", 0.5832, 0.5466, 0.1932], ["Hf", 0.0425, 0.8832, 0.9642], ["O", 0.2213, 0.7429, 0.9799], ["O", 0.7112, 0.887, 0.1633], ["Hf", 0.7594, 0.0108, 0.0365], ["O", 0.7524, 0.5785, 0.804], ["O", 0.8204, 0.4442, 0.1132], ["O", 0.8238, 0.8167, 0.6971], ["O", 0.852, 0.0512, 0.577], ["O", 0.2928, 0.5404, 0.1797], ["O", 0.2333, 0.4413, 0.9289], ["O", 0.9887, 0.7837, 0.1261], ["O", 0.6786, 0.7747, 0.4847], ["Hf", 0.9902, 0.7272, 0.6521], ["Hf", 0.364, 0.3462, 0.813], ["Hf", 0.4449, 0.4685, 0.075], ["O", 0.7005, 0.1354, 0.1674], ["O", 0.6334, 0.9668, 0.7329], ["O", 0.7837, 0.6548, 0.0233], ["O", 0.8344, 0.8863, 0.9249], ["Hf", 0.7307, 0.7418, 0.847], ["O", 0.4247, 0.0929, 0.2079], ["Hf", 0.4117, 0.6183, 0.6197], ["O", 0.3889, 0.7896, 0.5422], ["O", 0.1031, 0.4389, 0.475], ["O", 0.8369, 0.0491, 0.3205], ["O", 0.8919, 0.6082, 0.5594], ["O", 0.7474, 0.2524, 0.6989], ["Hf", 0.2017, 0.5341, 0.3426], ["B", 0.8627, 0.2699, 0.6487], ["O", 0.0398, 0.1836, 0.3968], ["O", 0.7561, 0.6977, 0.2818], ["Hf", 0.3169, 0.7323, 0.1591], ["Hf", 0.0698, 0.8049, 0.2901], ["O", 0.1381, 0.0622, 0.6074], ["Hf", 0.1537, 0.3488, 0.0712], ["Hf", 0.1431, 0.5979, 0.8744], ["O", 0.4965, 0.2241, 0.8864], ["Hf", 0.2609, 0.9424, 0.5412], ["O", 0.3177, 0.6431, 0.7815], ["O", 0.5773, 0.5719, 0.557], ["Hf", 0.0483, 0.4215, 0.6545], ["Hf", 0.5036, 0.3977, 0.4962], ["O", 0.323, 0.0718, 0.414], ["O", 0.9243, 0.8587, 0.3988], ["O", 0.7673, 0.327, 0.8999], ["O", 0.9681, 0.236, 0.7145], ["Hf", 0.8429, 0.4812, 0.9291], ["Hf", 0.9912, 0.0324, 0.4666], ["O", 0.3422, 0.3031, 0.0825], ["O", 0.0162, 0.7377, 0.8415], ["B", 0.7867, 0.1471, 0.2623], ["O", 0.3104, 0.1537, 0.7903], ["Hf", 0.4942, 0.1352, 0.4062], ["Hf", 0.975, 0.3461, 0.3759], ["O", 0.0314, 0.5319, 0.0367], ["B", 0.0721, 0.1164, 0.032], ["Hf", 0.7423, 0.8815, 0.3452], ["Hf", 0.4168, 0.7555, 0.8826], ["O", 0.1349, 0.1599, 0.1473], ["O", 0.2397, 0.7153, 0.3269], ["O", 0.6048, 0.9873, 0.433], ["O", 0.1029, 0.3946, 0.2444], ["Hf", 0.4741, 0.0558, 0.8086], ["O", 0.8151, 0.2586, 0.2976], ["O", 0.9903, 0.4734, 0.8204], ["Hf", 0.7426, 0.599, 0.4554], ["O", 0.4755, 0.7962, 0.2179], ["O", 0.7778, 0.1203, 0.8703], ["O", 0.1859, 0.3257, 0.7228], ["O", 0.0341, 0.6301, 0.3081], ["B", 0.7614, 0.2358, 0.8269], ["O", 0.9581, 0.0448, 0.0562], ["O", 0.6708, 0.4319, 0.4265], ["O", 0.8888, 0.3451, 0.5517], ["O", 0.5135, 0.3008, 0.3291], ["O", 0.5412, 0.7387, 0.7317], ["O", 0.5004, 0.227, 0.5537], ["O", 0.2087, 0.8908, 0.1669], ["Hf", 0.2479, 0.0472, 0.2406], ["O", 0.4186, 0.4334, 0.6654], ["O", 0.1447, 0.9544, 0.3749], ["O", 0.1539, 0.0372, 0.963], ["O", 0.8527, 0.4918, 0.324], ["O", 0.1189, 0.5896, 0.6801], ["O", 0.4728, 0.4611, 0.905]]}, "run_times": ["r²SCAN and HSE06 on the channel's crystal in our DFT code (4 atoms): 11 s on 16 vCPUs (Intel Xeon).", "melt, quench and vibrations of the glass with PET-MAD, 6 runs (103 atoms): 1,745 to 2,161 s each on 4 vCPUs (AMD EPYC).", "r²SCAN relaxation of the glass in our DFT code, 6 runs (103 atoms): 133 to 695 s each on 16 vCPUs (AMD EPYC, Intel Xeon).", "levels of the glass in our DFT code, once with HSE06 and twice with dielectric-dependent PBE0, 6 runs (103 atoms): 471 to 980 s each on 16 vCPUs (AMD EPYC).", "melt and quench of the insulator on the channel with PET-MAD, 10 runs (286 atoms): 1,378 to 2,727 s each on 16 vCPUs (AMD EPYC, Intel Xeon).", "r²SCAN relaxation of the stack in our DFT code, 10 runs (376 atoms): 336 to 963 s each on 16 vCPUs (AMD EPYC, Intel Xeon)."]}